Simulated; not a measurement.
{"formula": "CuRhS2", "space_group": "P2_1/m", "property": "Bader charges", "method": {"name": "r²SCAN, with Bader's analysis of the density", "program": "our DFT code", "known_error": "In our tests on over 100 crystals, our DFT code's and VASP's mean charges of an element differed by 0.01 e in the median, and by about 0.3 e at most, in perchlorates, where our DFT code's match a calculation with all the electrons."}, "notes": ["A Bader charge is not an oxidation state: in a salt it's usually smaller, and in an alloy it also counts how the atoms share the space.", "Our own script averages the atoms' charges, and gives any maximum of the density on a bond between two like atoms of a non-metal or metalloid to those atoms.", "The remaining notes are on the crystal's structure and ground state.", "r²SCAN puts Cu's and Ag's filled d levels too high, so such a compound's gap is typically 0.6 to 1.1 eV too narrow, and can close."], "structure": {"cell": {"a": 6.137, "b": 3.543, "c": 6.939, "beta": 107.12}, "sites": [["Cu", "2e", 0.1854, 0.25, 0.003], ["Rh", "2e", 0.7501, 0.25, 0.4913], ["S", "2e", 0.1352, 0.25, 0.684], ["S", "2e", 0.3475, 0.25, 0.3221]], "relaxed_in": "r²SCAN", "starting_structure": "a calculated one from the Alexandria database"}, "values": {"mean_charges_e": {"Cu": 0.4, "Rh": 0.63, "S": -0.52}, "mean_basin_volumes_Å3": {"Cu": 18.8, "Rh": 14.0, "S": 19.7}}, "ground_state": {"method": "r²SCAN", "program": "our DFT code", "energy_above_hull_meV_per_atom": 44, "magnetic_order": "none"}, "run_times": {"this_property": ["Our DFT code, r²SCAN single point with Bader charges (8 atoms, 270 k-points): 19 s on 4 vCPUs (AMD EPYC)."]}}